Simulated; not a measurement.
{"title": "A matched pair for the selective deposition of Ru: Ru(dmpd)₂, with no inhibitor, on Ru(0001) and on HfO₂", "precursor": "Ru(dmpd)₂ [bis(2,4-dimethylpentadienyl)ruthenium]", "co-reactant": "H₂ [hydrogen]", "series": ["Selective deposition: each precursor, with no inhibitor, on two surfaces. The first is bare Ru(0001), and the second is amorphous HfO₂ with 6.7 OH per nm²", "Selective deposition: Ru(dmpd)₂ [bis(2,4-dimethylpentadienyl)ruthenium], with no inhibitor, on two surfaces. The first is bare Ru(0001), and the second is each member in turn"], "method": "Plane-wave PAW DFT, on periodic slabs. Learned potentials quenched any glass and proposed the poses and paths, and r²SCAN+rVV10 refined the lowest, so it gives the structures, bond lengths and charges. The other functionals' energies are single points on those structures, with hybrids only where the slab has a gap. A lower pose or path may exist, and only a few sorts of first reaction were searched.", "known_errors": "Such calculations failed our test of whether they predict a measured selectivity. A kinetic rule, which we fixed beforehand, turned their energies into a call of growth on one surface, on the other, or with no selectivity. It was right for 22 of 50 published cases (44%), where always saying “no selectivity” is right for 25. Of the 25 selective cases it got 6 and had 3 backwards, and it called 9 of the other 25 selective. Where all the functionals agreed it was right for 19 of 38. On 24 further cases it got 11, as does that same guess. This tests the slabs, the energies and that rule together, and says nothing of any one energy's accuracy. The simpler comparisons of rates that are given here weren't tested themselves, and neither they nor the methods' agreement should be read as a forecast of whether or where a film grows. Each surface is one small, ideal patch, which is taken to stay as it is. A rate is that of the most reactive site that was found, however scarce, so a face with few such sites can seem as reactive as one with many. Steps, grain boundaries, dirt, later reactions, the precursor's decomposition in the gas and the growth of nuclei are left out, so a ratio of first steps' rates isn't a film's selectivity. This method's transition states missed our check against measurements: r²SCAN+rVV10 put 18 of 19, mostly of small molecules on silicon and metals, lower against the gas than experiments do, and was off by 0.38 eV on average (76% of their mean size, or 3.7 decades in a rate at 250 °C), and rev-vdW-DF2 by 0.30 eV (59%). A second check judged r²SCAN+rVV10's mean errors by pass marks that we fixed beforehand. Its measurements are mostly of small molecules, and its desorptions mostly of weakly bound ones, near 200 K. The 55 free-energy barriers to desorption from metals were 22% off, mostly too high, which passes, but is no better than guessing one value for all (rev-vdW-DF2 was 30% off, mostly too low, and misses). Without Au and Ag r²SCAN+rVV10's error is 32%, which would miss. The 31 on bare oxides and graphite were 18% off, which passes (rev-vdW-DF2 was 29% off, and misses). The 20 prefactors of desorption were 1.5 decades off, mostly too high, which only just passes, but is no better than guessing one value for all. The 16 free-energy barriers to a first reaction on metals were 26% off, mostly too low, which misses (rev-vdW-DF2 was 26% off, mostly too low, and misses). The 14 free-energy barriers to a layer's decomposition on metals were 51% off, mostly too high, which misses, and is no better than guessing one value for all (rev-vdW-DF2 was 50% off, and misses). The worst was four times too high, in a perfect layer that left its fragments no free site, and 3 more layers gave no value. The 10 chances that a precursor reacts at a collision were 4.2 decades off, too high in 8, which misses, and is no better than guessing one value for all (rev-vdW-DF2 was 4.0 decades off, too high in 8, and misses). About half of those references are our estimates from the dose that saturates a face, whereas the calculation is for its best site. The 12 chances that H₂ or CH₄ reacts at a collision with a metal were 1.6 decades off, too high in 12, which passes (rev-vdW-DF2 was 1.0 decades off, too high in 10, and passes). The 43 full layers' densities were 27% off, which misses. On metals the outcome was right for 42 of 43 molecules that react on heating, and 18 of 27 that leave whole, which misses. Another 5 of its slowest cases hadn't ended. No rate was checked for a precursor of Mo, Ru or Hf, on a native oxide, or for any precursor on a layer.", "definitions": "Energies are electronic ones, in eV, with no zero-point term. A binding energy, a top and a reaction energy count from the surface and the molecule apart, and are negative where they lie lower. A reaction's top is its highest saddle, or what stands in for one, and its products may lie higher still. Its barrier is that top above the whole molecule's bound state, as it's given. No barrier was searched between that state and the gas or a path's start, so the desorption barrier is taken as the binding's size. A reaction's values are those of the site where its path was followed, and its product may lie lower at another. A table of the fastest reaction's rates takes each method's own fastest at each temperature. A star marks what is bound to the surface, and ·H a molecule or ligand that has taken up a hydrogen.", "rates": {"about": "Rates are by transition-state theory, from each named method's energies on r²SCAN+rVV10's structures, with a value for each temperature. The spread is the range of the methods' logarithms. rev-vdW-DF2 and optB88-vdW are close kin, so their agreement shows little. Gases are ideal, with their translation, rigid rotation, symmetry number and spin. Calculated vibrations are r²SCAN+rVV10's harmonic ones, of the whole molecule and of the surface's light atoms that it engages. A small imaginary one counts as real, and any under 50 cm⁻¹ is raised to that. Estimated vibrations come from a rule of ours, which turns a gas's rigid motions into soft vibrations and is fitted to calculated ones, so their prefactors are only typical ones. On 919 calculated states, most of them outside that fit, it misses the free energy's thermal part by 12% on average (about 13-fold in a rate at 280 °C), and by far more with bulky ligands, so it's shifted to match a like calculated state where there is one. Every site is taken to cover 0.2 nm², to match the calculated one, to ignore its neighbours and to trap each molecule that strikes it while it's empty. Desorption follows from that by detailed balance. “At once” marks a constant over kT/h, about 10¹³ s⁻¹, where this theory fails and no spread is given. A reaction's rate is how fast an unreacted site is converted for good, if that were its only reaction. A product can fall back until its by-product leaves, or until a further step uses it up, which is assumed to take a second. Only the time that a site spends unreacted is counted, so a rate can exceed that step's. An H atom that splits off an arriving molecule on a metal is assumed not to return. The rate includes the wait for a molecule, so it can't exceed the collisions, and methods that all reach that limit may still differ on the barrier. Tunnelling, other conformers and a weakly bound molecule's free gliding are left out, so the spread isn't the whole error. These are single steps on an ideal face, and not rates of growth.", "celsius": [150, 250, 350], "pressures_Pa": {"precursor": 10, "co-reactant": 100}}, "surfaces": {"Ru(0001)": {"is": "bare Ru(0001)", "work_function_eV": {"r²SCAN+rVV10": 5.15}}, "HfO₂": {"is": "amorphous HfO₂ with 6.7 OH per nm²", "note": "This is one patch of 1.2 nm² of one glass, whose sites differ from each other and from other patches'.", "slab's_band_edges_from_the_vacuum_eV": {"r²SCAN+rVV10": {"highest_filled": -5.69, "lowest_empty": -1.4}, "HSE06-D3(BJ)": {"highest_filled": -6.39, "lowest_empty": -1.07}}}}, "precursor_on_the_clean_surfaces": {"Ru(0001)": {"cell": "1.01 nm², 64 atoms before the gas, 3×3 k-points and 510 eV", "doubts": ["Some of these results are doubtful; see the notes after them."], "whole_molecule": {"held_by": "3 bonds between its Ru and the face's Ru and 8 bonds between its C and the face's Ru", "shortest_distances_Å": {"its Ru to the face's Ru": 2.62, "its C to the face's Ru": 2.16}, "its_most_stretched_bond": "Ru–C, by 91%", "bader_charge_of_the_bound_molecule_e": -0.93, "binding_energy_eV": {"r²SCAN+rVV10": -3.71, "rev-vdW-DF2": -3.01, "optB88-vdW": -2.71, "spread": "1.00 eV (27%)"}, "vibrations": "calculated", "desorption": {"log10_prefactor_per_second_at_250_C": 19.7, "log10_rate_constant_per_second": {"r²SCAN+rVV10": [-27.1, -18.2, -12.1], "rev-vdW-DF2": [-18.8, -11.4, -6.5], "optB88-vdW": [-15.1, -8.5, -4.0], "spread": [12.0, 9.7, 8.1]}}}, "fastest_reaction_by_r²SCAN+rVV10_at_250_C": {"equation": "Ru(dmpd)₂ → C₁₄H₂₁Ru* + H*, by C–H scission", "doubts": ["Some of these results are doubtful; see the notes after them."], "sort": "scission of one of its C–H bonds", "lengths_at_its_top_Å": {"C–H, parting": 1.42}, "bader_charge_of_the_gas's_atoms_at_its_end_e": -1.31, "barrier_eV": {"r²SCAN+rVV10": 0.06, "rev-vdW-DF2": 0.06, "optB88-vdW": 0.1, "spread": "0.04 eV"}, "top_eV": {"r²SCAN+rVV10": -3.65, "rev-vdW-DF2": -2.96, "optB88-vdW": -2.6, "spread": "1.05 eV (29%)"}, "reaction_energy_eV": {"r²SCAN+rVV10": -4.45, "rev-vdW-DF2": -3.7, "optB88-vdW": -3.37, "spread": "1.08 eV (24%)"}, "vibrations": "calculated", "notes_on_the_results": {"doubts": ["On its path the molecule comes near its periodic image, so the values include that contact.", "Its reaction energy is that of a lower form of the product, to which no way was calculated."]}}, "log10_rate_of_the_fastest_reaction_per_site_per_second": {"r²SCAN+rVV10": [4.2, 4.1, 4.1], "rev-vdW-DF2": [4.2, 4.1, 4.1], "optB88-vdW": [4.2, 4.1, 4.1], "spread": [0.0, 0.0, 0.0]}, "notes_on_the_results": {"doubts": ["The bound molecule comes within 2.5 Å of its periodic image, so its energy includes that contact.", "The bound molecule has a bond far longer than in the gas (Ru–C, by 91%), so it's only loosely called whole. Its binding, and the barriers that count from it, are those of a molecule that has already opened or partly come apart."]}}, "HfO₂": {"cell": "1.19 nm², 105 atoms before the gas, 1×1 k-points and 540 eV", "whole_molecule": {"held_by": "no bond or hydrogen bond, going by distances", "shortest_distances_Å": {"its C to the face's Hf": 3.06}, "bader_charge_of_the_bound_molecule_e": 0.03, "binding_energy_eV": {"r²SCAN+rVV10": -1.49, "rev-vdW-DF2": -1.2, "optB88-vdW": -1.59, "HSE06-D3(BJ)": -1.72, "ωB97M-V": -1.64, "spread": "0.52 eV (35%)"}, "vibrations": "calculated", "desorption": {"log10_prefactor_per_second_at_250_C": 17.9, "log10_rate_constant_per_second": {"r²SCAN+rVV10": [1.5, 4.7, 6.8], "rev-vdW-DF2": [5.0, 7.5, 9.1], "optB88-vdW": [0.4, 3.8, 6.0], "HSE06-D3(BJ)": [-1.2, 2.4, 4.9], "ωB97M-V": [-0.2, 3.2, 5.6], "spread": [6.2, 5.1, 4.2]}}}, "fastest_reaction_by_r²SCAN+rVV10_at_250_C": {"equation": "O–H* + Ru(dmpd)₂ → O–Ru(dmpd)* + Hdmpd", "doubts": ["Its top is the highest structure on the lowest way through all that DFT's search calculated, and may be no true saddle.", "Some of these results are doubtful; see the notes after them."], "sort": "exchange of its dmpd with the face's O–H", "lengths_at_its_top_Å": {"O–H, parting": 2.03, "H–C, forming": 1.1, "Ru–O, forming": 3.24}, "barrier_eV": {"r²SCAN+rVV10": 1.47, "rev-vdW-DF2": 1.42, "optB88-vdW": 1.33, "HSE06-D3(BJ)": 1.68, "ωB97M-V": 1.64, "spread": "0.35 eV (24%)"}, "top_eV": {"r²SCAN+rVV10": -0.02, "rev-vdW-DF2": 0.21, "optB88-vdW": -0.25, "HSE06-D3(BJ)": -0.04, "ωB97M-V": 0.0, "spread": "0.46 eV"}, "reaction_energy_with_the_by_product_in_the_gas_eV": {"r²SCAN+rVV10": 0.27, "rev-vdW-DF2": 0.43, "optB88-vdW": 0.16, "HSE06-D3(BJ)": 0.12, "ωB97M-V": 0.18, "spread": "0.31 eV (115%)"}, "the_same_with_the_product_settled_to_a_lower_form_which_the_rates_do_not_use_eV": {"r²SCAN+rVV10": 0.12, "rev-vdW-DF2": 0.29, "optB88-vdW": 0.04, "HSE06-D3(BJ)": -0.02, "ωB97M-V": 0.06, "spread": "0.31 eV (258%)"}, "desorption_barrier_of_the_by_product_eV": {"r²SCAN+rVV10": 0.76, "rev-vdW-DF2": 0.64, "optB88-vdW": 0.83, "HSE06-D3(BJ)": 0.55, "ωB97M-V": 0.53, "spread": "0.30 eV (39%)"}, "vibrations": "calculated", "log10_prefactor_per_second_at_250_C": 12.5, "notes_on_the_results": {"doubts": ["An approximate top stands in for its transition state, so its rate is rough."]}}, "log10_rate_of_the_fastest_reaction_per_site_per_second": {"r²SCAN+rVV10": [-5.0, -2.3, -2.0], "rev-vdW-DF2": [-5.2, -4.4, -4.0], "optB88-vdW": [-3.4, -0.5, -0.2], "HSE06-D3(BJ)": [-7.5, -3.7, -1.9], "ωB97M-V": [-7.0, -3.3, -2.2], "spread": [4.1, 3.9, 3.8]}, "other_reactions": [{"equation": "Ru(dmpd)₂ → Ru(dmpd)* + dmpd*", "doubts": ["Some of these results are doubtful; see the notes after them."], "r²SCAN+rVV10": {"top_eV": 1.48, "reaction_energy_eV": 1.06}, "notes_on_the_results": {"doubts": ["At 250 °C its product mostly falls back.", "Another proposed path, which might be lower, came to nothing in DFT.", "Its saddle is very loose, or another motion's.", "On its path the molecule comes near its periodic image, so the values include that contact.", "A path with a saddle 0.75 eV lower was passed over, for its poorer product or its other stages."]}}]}}, "co_reactant_on_the_clean_surface": {"Ru(0001)": {"cell": "1.01 nm², 64 atoms before the gas, 3×3 k-points and 510 eV", "doubts": ["Some of these results are doubtful; see the notes after them."], "whole_molecule": {"held_by": "2 bonds between its H and the face's Ru", "shortest_distances_Å": {"its H to the face's Ru": 1.7}, "its_most_stretched_bond": "H–H, by 28%", "bader_charge_of_the_bound_molecule_e": -0.07, "binding_energy_eV": {"r²SCAN+rVV10": -0.68, "rev-vdW-DF2": -0.51, "optB88-vdW": -0.43, "spread": "0.25 eV (37%)"}, "vibrations": "calculated", "desorption": {"log10_prefactor_per_second_at_250_C": 14.7, "log10_rate_constant_per_second": {"r²SCAN+rVV10": [7.1, 8.5, 9.5], "rev-vdW-DF2": [9.1, 10.2, 10.9], "optB88-vdW": [10.1, 11.0, 11.6], "spread": [3.0, 2.5, 2.1]}}}, "fastest_reaction_by_r²SCAN+rVV10_at_250_C": {"equation": "H₂ → H* + H*", "doubts": ["Some of these results are doubtful; see the notes after them."], "sort": "scission of its H–H bond", "lengths_at_its_top_Å": {"H–H, parting": 1.17}, "bader_charge_of_the_gas's_atoms_at_its_end_e": -0.56, "barrier_eV": {"r²SCAN+rVV10": 0.02, "rev-vdW-DF2": 0.03, "optB88-vdW": 0.04, "spread": "0.02 eV"}, "top_eV": {"r²SCAN+rVV10": -0.66, "rev-vdW-DF2": -0.48, "optB88-vdW": -0.38, "spread": "0.28 eV (42%)"}, "reaction_energy_eV": {"r²SCAN+rVV10": -1.38, "rev-vdW-DF2": -1.17, "optB88-vdW": -1.04, "spread": "0.34 eV (25%)"}, "vibrations": "calculated", "notes_on_the_results": {"doubts": ["By r²SCAN+rVV10 at 250 °C its H could return within a second, so its rate holds only if that H is carried off."]}}, "log10_rate_of_the_fastest_reaction_per_site_per_second": {"r²SCAN+rVV10": [6.3, 6.2, 6.2], "rev-vdW-DF2": [6.3, 6.2, 6.2], "optB88-vdW": [6.3, 6.2, 6.2], "spread": [0.0, 0.0, 0.0]}, "notes_on_the_results": {"doubts": ["The bound molecule has a bond far longer than in the gas (H–H, by 28%), so it's only loosely called whole."]}}}, "co_reactant_on_what_the_precursor_leaves_at_250_C": {"HfO₂": {"the_fragment": "It's the product of O–H* + Ru(dmpd)₂ → O–Ru(dmpd)* + Hdmpd. The fragment is taken as given. By r²SCAN+rVV10 at 250 °C and 10 Pa it forms at 10^-2.3 s⁻¹ for each site. That first reaction has doubts of its own. An atom that is called the face's may be the fragment's.", "cell": "1.19 nm², 123 atoms before the gas, 1×1 k-points and 540 eV", "whole_molecule": {"held_by": "2 bonds between its H and the face's Ru", "shortest_distances_Å": {"its H to the face's Ru": 1.77}, "its_most_stretched_bond": "H–H, by 14%", "bader_charge_of_the_bound_molecule_e": -0.05, "binding_energy_eV": {"rev-vdW-DF2": -0.33, "optB88-vdW": -0.29}, "vibrations": "calculated", "desorption": {"log10_prefactor_per_second_at_250_C": 15.5, "log10_rate_constant_per_second": {"rev-vdW-DF2": [12.7, "at once", "at once"], "optB88-vdW": ["at once", "at once", "at once"], "HSE06-D3(BJ)": [12.2, 12.9, "at once"], "ωB97M-V": [12.3, 12.9, "at once"]}}}, "fastest_reaction_by_r²SCAN+rVV10_at_250_C": {"equation": "Ru(dmpd)* + H₂ → RuH* + Hdmpd", "doubts": ["Some of these results are doubtful; see the notes after them."], "sort": "transfer of its hydrogen to the fragment's dmpd", "lengths_at_its_top_Å": {"H–H, parting": 0.76, "H–C, forming": 2.82, "Ru–H, forming": 2.79}, "barrier_eV": {"rev-vdW-DF2": 0.33, "optB88-vdW": 0.32, "HSE06-D3(BJ)": 0.39, "ωB97M-V": 0.38}, "top_eV": {"r²SCAN+rVV10": -0.03, "rev-vdW-DF2": 0.0, "optB88-vdW": 0.03, "HSE06-D3(BJ)": 0.02, "ωB97M-V": 0.01, "spread": "0.06 eV"}, "reaction_energy_with_the_by_product_in_the_gas_eV": {"r²SCAN+rVV10": 3.37, "rev-vdW-DF2": 3.23, "optB88-vdW": 3.25, "HSE06-D3(BJ)": 3.11, "ωB97M-V": 3.04, "spread": "0.33 eV (10%)"}, "the_same_with_the_product_settled_to_a_lower_form_which_the_rates_do_not_use_eV": {"r²SCAN+rVV10": 2.08, "rev-vdW-DF2": 2.33, "optB88-vdW": 2.33, "HSE06-D3(BJ)": 2.07, "ωB97M-V": 1.93, "spread": "0.40 eV (19%)"}, "desorption_barrier_of_the_by_product_eV": {"r²SCAN+rVV10": 3.59, "rev-vdW-DF2": 3.37, "optB88-vdW": 3.33, "HSE06-D3(BJ)": 3.3, "ωB97M-V": 3.22, "spread": "0.37 eV (10%)"}, "vibrations": "calculated", "log10_prefactor_per_second_at_250_C": 14.1, "notes_on_the_results": {"doubts": ["By r²SCAN+rVV10 at 250 °C its product mostly falls back, so its rate rests on the assumed further step, and would be higher if that is quicker."]}}, "log10_rate_of_the_fastest_reaction_per_site_per_second": {"r²SCAN+rVV10": [-8.6, -8.8, -9.0], "rev-vdW-DF2": [-9.5, -9.5, -9.6], "optB88-vdW": [-10.3, -10.2, -10.2], "HSE06-D3(BJ)": [-8.9, -9.1, -9.2], "ωB97M-V": [-9.1, -9.3, -9.4], "spread": [1.7, 1.4, 1.2]}, "other_reactions": [{"equation": "Ru(dmpd)* + H₂ → RuH(dmpd)* + H*, with that H on an atom that held the fragment", "doubts": ["Some of these results are doubtful; see the notes after them."], "notes_on_the_results": {"doubts": ["At 250 °C its product mostly falls back.", "Its product is only a shoulder just past the saddle, and no settled form of it was found."]}}]}}, "comparison": {"about": "These are calculated steps on ideal slabs, and no forecast of whether or where a film grows, even where the methods agree. A rule that we built on such steps called 22 of 50 published cases of selective deposition rightly (44%), where always saying “no selectivity” gets 25. What follows comes from the same states as the rates above. The precursor's uptake is how often an empty site gains it for at least a second. Where the bound molecule stays that long, every collision is assumed to count, less any that a calculated saddle before that state turns back. Otherwise it's the collisions times the chance of its likeliest reaction that leaves its central atom there. It has a range where a product can fall back or carry that atom off, or where the whole molecule, if it ignored its neighbours, would fill most sites but leaves within a second, as the further step that uses that state up takes a second or no time. Where r²SCAN+rVV10 has a by-product leave within that second, its calculated exit is the further step, and gives no range.", "log10_of_the_precursor's_uptake_on_Ru(0001)_over_that_on_HfO₂": {"r²SCAN+rVV10": ["0.0 to 6.5", 6.3, 6.1], "rev-vdW-DF2": [9.3, 8.6, 8.0], "optB88-vdW": ["0.0 to 3.8", "0.0 to 4.1", 4.3], "spread": [9.3, 8.6, 3.7]}, "at_250_C": "By r²SCAN+rVV10, on Ru(0001) the precursor binds by 3.7 eV and stays, and is assumed to be taken up at every collision, which is an upper limit, as any barrier on its way in is left out. On Ru(0001) its bound state already has a bond far longer than in the gas, and so is partly reacted. On HfO₂ the precursor is taken up by reacting (O–H* + Ru(dmpd)₂ → O–Ru(dmpd)* + Hdmpd), at very roughly 10^-2 s⁻¹. On HfO₂ the top is approximate, so the rate is rough. Its calculated uptake is at least tenfold faster on Ru(0001) by r²SCAN+rVV10 and rev-vdW-DF2, but left undecided between the two by optB88-vdW. It's over 1 s⁻¹ on both by optB88-vdW."}}